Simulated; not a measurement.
{"formula": "LaRhCuGaSn", "space_group": "P4/nmm", "property": "plasma frequency and Fermi velocity", "method": {"name": "r²SCAN", "program": "The DFT code and BoltzTraP2 26.3.1", "known_error": "In our tests on 28 metals, its plasma frequencies missed the measured ones by 13% in the median and were mostly too high, most of all in the magnets Fe and FeSn, at 1.7 and 2.6 times the measured."}, "notes": ["BoltzTraP2 interpolated the bands from 252 irreducible k-points. The sums over the Fermi surface are at 300 K, without spin–orbit coupling. The plasma frequency is Drude's, unscreened. All electrons are taken to have one mean free path λ, which isn't calculated. Correlations that make electrons heavier are left out."], "values": {"plasma_frequency_eV": 3.36, "rms_fermi_velocity_1e5_m_per_s": 4.53, "resistivity_times_mean_free_path_1e-16_ohm_m2": 21.4, "lowest_plasma_frequency_eV": 2.46, "highest_plasma_frequency_eV": 3.73, "resistivity_times_mean_free_path_along_best_axis_1e-16_ohm_m2": 18.0, "resistivity_times_mean_free_path_along_worst_axis_1e-16_ohm_m2": 34.2}, "structure": {"origin_choice": 2, "cell": {"a": 4.545, "c": 9.86}, "sites": [["La", "2c", 0.25, 0.25, 0.2403], ["Rh", "2c", 0.25, 0.25, 0.5939], ["Cu", "2a", 0.75, 0.25, 0], ["Ga", "2b", 0.75, 0.25, 0.5], ["Sn", "2c", 0.25, 0.25, 0.86]], "relaxed_in": "r²SCAN", "starting_structure": "a calculated one from the Open Quantum Materials Database"}, "ground_state": {"method": "r²SCAN", "program": "dft", "energy_above_hull_meV_per_atom": 15, "magnetic_order": "none"}, "notes_on_the_results": {"notes": ["The plasma frequency is 3.73 eV in the ab plane and 2.46 along c, with a root mean square of 3.36. On their own k-mesh, these sums have 0.43 states per eV and atom at the Fermi level.", "The resistivity times λ is 18.0 × 10⁻¹⁶ Ω m² in the ab plane and 34.2 along c, with a harmonic mean of 21.4."]}, "run_times": {"this_property": ["r²SCAN single point with band energies (10 atoms, 216 k-points, bands at 50 k-points): 18 s on 4 vCPUs (AMD EPYC).", "r²SCAN single point with band energies, 4 runs (10 atoms, 216 k-points): from 9 s (bands at 108 k-points) to 21 s (bands at 320 k-points) on 16 vCPUs (AMD EPYC), summing to 65 s.", "BoltzTraP2, band interpolation and Boltzmann transport, 3 runs (10 atoms, 8 bands): from 3 s (50 irreducible k-points) to 3 s (252 irreducible k-points) on 4 vCPUs (AMD EPYC), summing to 9 s.", "Together these used 19 vCPU-minutes."]}}